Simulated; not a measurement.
{"formula": "Pt7Ag5", "space_group": "Pmm2", "property": "plasma frequency and Fermi velocity", "method": {"name": "r²SCAN", "program": "The DFT code and BoltzTraP2 26.3.1", "known_error": "In our tests on 28 metals, its plasma frequencies missed the measured ones by 13% in the median and were mostly too high, most of all in the magnets Fe and FeSn, at 1.7 and 2.6 times the measured."}, "notes": ["BoltzTraP2 interpolated the bands from 1224 irreducible k-points. The sums over the Fermi surface are at 300 K, without spin–orbit coupling. The plasma frequency is Drude's, unscreened. All electrons are taken to have one mean free path λ, which isn't calculated. Correlations that make electrons heavier are left out."], "structure": {"cell": {"a": 2.782, "b": 8.479, "c": 8.116}, "sites": [["Pt", "1a", 0, 0, 0], ["Pt", "1a", 0, 0, 0.4737], ["Pt", "1d", 0.5, 0.5, 0.7114], ["Pt", "2g", 0, 0.3301, 0.4778], ["Pt", "2h", 0.5, 0.1712, 0.2346], ["Ag", "1d", 0.5, 0.5, 0.2273], ["Ag", "2g", 0, 0.3353, 0.9732], ["Ag", "2h", 0.5, 0.1606, 0.7329]], "relaxed_in": "r²SCAN", "starting_structure": "a calculated one from the Alexandria database"}, "values": {"plasma_frequency_eV": 4.63, "rms_fermi_velocity_1e5_m_per_s": 4.26, "resistivity_times_mean_free_path_1e-16_ohm_m2": 11.0, "lowest_plasma_frequency_eV": 3.46, "highest_plasma_frequency_eV": 5.88, "resistivity_times_mean_free_path_along_best_axis_1e-16_ohm_m2": 7.06, "resistivity_times_mean_free_path_along_worst_axis_1e-16_ohm_m2": 19.7}, "ground_state": {"method": "r²SCAN", "program": "dft", "energy_above_hull_meV_per_atom": 38, "magnetic_order": "none"}, "notes_on_the_results": {"notes": ["The plasma frequency is 5.88 eV along a, 4.23 along b and 3.46 along c, with a root mean square of 4.63. On their own k-mesh, these sums have 0.72 states per eV and atom at the Fermi level.", "The resistivity times λ is 7.06 × 10⁻¹⁶ Ω m² along a, 12.4 along b and 19.7 along c, with a harmonic mean of 11.0."]}, "run_times": {"this_property": ["r²SCAN single point with band energies, 8 runs (12 atoms, 264 k-points): from 21 s (bands at 87 k-points) to 1.7 min (bands at 612 k-points) on 16 vCPUs (Intel Xeon), summing to 8.2 min.", "BoltzTraP2, band interpolation and Boltzmann transport, 4 runs (12 atoms, 15 bands): from 9 s (492 irreducible k-points) to 20 s (1,224 irreducible k-points) on 4 vCPUs (AMD EPYC), summing to 50 s.", "Together these used 2.2 vCPU-hours."]}}